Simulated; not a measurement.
{"material": "amorphous Al₀.₈Si₀.₂O₁.₆ on GaN", "family": "amorphous insulators on GaN and silicon carbide", "design": {"channel": "GaN", "host": "Al", "guest": "Si", "share": 0.2, "nitrogen": 0}, "what": "one periodic stack of amorphous Al₀.₈Si₀.₂O₁.₆ and GaN(0001), with two interfaces", "formula": "Al40Ga120H18N120O89Si10", "method": "Quenched from the melt with the learned potential PET-MAD, and partly relaxed in r²SCAN with the channel's inner planes held. The barriers use this stack's line-up, HSE06 edges for the channel, and dielectric-dependent PBE0 edges for the vibrating glass. The channel is two mirrored halves, whose backs are capped with hydrogen and face each other across a gap.", "check_against_measurements": {"summary": "Barriers for holes were compared with 18 photoemission values from three groups, mostly of simple oxides on GaN. A change of insulator within one group's values was 0.63 eV off, against 1.03 eV for predicting no change, but among the metal oxides alone it was hardly better than predicting no change. Barriers for electrons failed the same check (1.6 eV off, no better than no change), and oxynitrides, the interface's own dipole and the other properties are unchecked.", "properties": {"barrier for holes": {"bar": "missed, with an error in a change of 0.63 eV, where 0.5 was allowed and predicting no change gives 1.03", "least_change_taken_as_resolved": "0.65 eV"}}, "failed": {"barrier for electrons": "an error in a change of 1.63 eV, against a bar of 0.50 and 1.60 for predicting no change"}}, "caveats": ["The hybrid's gaps of these glasses can miss those of real films by about 2 eV either way. Silica's is 9.9 eV against a measured 8.9 (Afanas'ev and Stesmans, 2000), and MgO's barriers on GaN are 2.3 eV for holes and 0.1 for electrons, against a measured 1.2 and 2.8 (Supardan and colleagues, 2019)."], "caution": "Some of these results are doubtful; see the notes after them.", "against_photoemission": "This very pair wasn't compared. In the check's Al₂O₃ on GaN, the insulator's conduction edge over the channel's valence edge is 0.13 eV above the median of 3 series of measurements (whose values span 0.8 eV), and the barrier for holes is within 0.1 eV of the median of 2 series of measurements (whose values span 0.8 eV). This design may miss by another amount.", "quench_ps": 13.8, "barriers_ev": {"electrons": 2.772, "holes": 1.607}, "r2scan_gap_at_one_k_point_ev": 1.609, "largest_force_left_ev_angstrom": 0.115, "structure_from_learned_potential": {"lattice_angstrom": [[9.567, 5.524, 0.0], [-9.567, 5.524, 0.0], [0.0, 0.0, 47.501]], "sites_fractional": [["Ga", 0.0071, 0.5046, 0.5906], ["Ga", 0.1717, 0.836, 0.5888], ["Ga", 0.9968, 0.9987, 0.591], ["Ga", 0.1666, 0.3369, 0.5907], ["Ga", 0.336, 0.6639, 0.5908], ["Ga", 0.3396, 0.1645, 0.5893], ["Ga", 0.496, 0.4913, 0.5919], ["Ga", 0.6688, 0.835, 0.591], ["Ga", 0.5049, 0.9982, 0.5921], ["Ga", 0.6733, 0.3452, 0.5917], ["Ga", 0.8383, 0.6662, 0.5912], ["Ga", 0.83, 0.1691, 0.5897], ["N", 0.1736, 0.6696, 0.5765], ["N", 0.3398, 0.999, 0.5765], ["N", 0.1693, 0.1675, 0.5789], ["N", 0.3346, 0.4975, 0.5766], ["N", 0.5022, 0.832, 0.5777], ["N", 0.5026, 0.3334, 0.5766], ["N", 0.6667, 0.6633, 0.5795], ["N", 0.831, 0.9999, 0.5761], ["N", 0.6629, 0.1712, 0.5783], ["N", 0.8429, 0.5051, 0.5765], ["N", 0.0035, 0.8367, 0.5766], ["N", 0.0004, 0.3361, 0.5764], ["Ga", 0.1675, 0.6666, 0.5358], ["Ga", 0.3346, 0.9997, 0.5357], ["Ga", 0.1668, 0.1668, 0.5367], ["Ga", 0.3335, 0.4994, 0.536], ["Ga", 0.5001, 0.8332, 0.5363], ["Ga", 0.5008, 0.3339, 0.536], ["Ga", 0.6666, 0.6659, 0.537], ["Ga", 0.8329, 0.9998, 0.5358], ["Ga", 0.6656, 0.1675, 0.5366], ["Ga", 0.8349, 0.5007, 0.5359], ["Ga", 0.0003, 0.834, 0.5359], ["Ga", 0.0001, 0.334, 0.5358], ["N", 0.0, 0.5, 0.5225], ["N", 0.1667, 0.8333, 0.5225], ["N", 0.0, 0.0, 0.5225], ["N", 0.1667, 0.3333, 0.5225], ["N", 0.3333, 0.6667, 0.5225], ["N", 0.3333, 0.1667, 0.5225], ["N", 0.5, 0.5, 0.5225], ["N", 0.6667, 0.8333, 0.5225], ["N", 0.5, 0.0, 0.5225], ["N", 0.6667, 0.3333, 0.5225], ["N", 0.8333, 0.6667, 0.5225], ["N", 0.8333, 0.1667, 0.5225], ["Ga", 0.0, 0.5, 0.4813], ["Ga", 0.1667, 0.8333, 0.4813], ["Ga", 0.0, 0.0, 0.4813], ["Ga", 0.1667, 0.3333, 0.4813], ["Ga", 0.3333, 0.6667, 0.4813], ["Ga", 0.3333, 0.1667, 0.4813], ["Ga", 0.5, 0.5, 0.4813], ["Ga", 0.6667, 0.8333, 0.4813], ["Ga", 0.5, 0.0, 0.4813], ["Ga", 0.6667, 0.3333, 0.4813], ["Ga", 0.8333, 0.6667, 0.4813], ["Ga", 0.8333, 0.1667, 0.4813], ["N", 0.1667, 0.6667, 0.4678], ["N", 0.3333, 1.0, 0.4678], ["N", 0.1667, 0.1667, 0.4678], ["N", 0.3333, 0.5, 0.4678], ["N", 0.5, 0.8333, 0.4678], ["N", 0.5, 0.3333, 0.4678], ["N", 0.6667, 0.6667, 0.4678], ["N", 0.8333, 1.0, 0.4678], ["N", 0.6667, 0.1667, 0.4678], ["N", 0.8333, 0.5, 0.4678], ["N", 0.0, 0.8333, 0.4678], ["N", 1.0, 0.3333, 0.4678], ["Ga", 0.1667, 0.6667, 0.4266], ["Ga", 0.3333, 1.0, 0.4266], ["Ga", 0.1667, 0.1667, 0.4266], ["Ga", 0.3333, 0.5, 0.4266], ["Ga", 0.5, 0.8333, 0.4266], ["Ga", 0.5, 0.3333, 0.4266], ["Ga", 0.6667, 0.6667, 0.4266], ["Ga", 0.8333, 1.0, 0.4266], ["Ga", 0.6667, 0.1667, 0.4266], ["Ga", 0.8333, 0.5, 0.4266], ["Ga", 0.0, 0.8333, 0.4266], ["Ga", 1.0, 0.3333, 0.4266], ["N", 0.0, 0.5, 0.4132], ["N", 0.1667, 0.8333, 0.4132], ["N", 0.0, 0.0, 0.4132], ["N", 0.1667, 0.3333, 0.4132], ["N", 0.3333, 0.6667, 0.4132], ["N", 0.3333, 0.1667, 0.4132], ["N", 0.5, 0.5, 0.4132], ["N", 0.6667, 0.8333, 0.4132], ["N", 0.5, 0.0, 0.4132], ["N", 0.6667, 0.3333, 0.4132], ["N", 0.8333, 0.6667, 0.4132], ["N", 0.8333, 0.1667, 0.4132], ["Ga", 0.0, 0.5, 0.372], ["Ga", 0.1667, 0.8333, 0.372], ["Ga", 0.0, 0.0, 0.372], ["Ga", 0.1667, 0.3333, 0.372], ["Ga", 0.3333, 0.6667, 0.372], ["Ga", 0.3333, 0.1667, 0.372], ["Ga", 0.5, 0.5, 0.372], ["Ga", 0.6667, 0.8333, 0.372], ["Ga", 0.5, 0.0, 0.372], ["Ga", 0.6667, 0.3333, 0.372], ["Ga", 0.8333, 0.6667, 0.372], ["Ga", 0.8333, 0.1667, 0.372], ["N", 0.1667, 0.6667, 0.3585], ["N", 0.3333, 1.0, 0.3585], ["N", 0.1667, 0.1667, 0.3585], ["N", 0.3333, 0.5, 0.3585], ["N", 0.5, 0.8333, 0.3585], ["N", 0.5, 0.3333, 0.3585], ["N", 0.6667, 0.6667, 0.3585], ["N", 0.8333, 1.0, 0.3585], ["N", 0.6667, 0.1667, 0.3585], ["N", 0.8333, 0.5, 0.3585], ["N", 0.0, 0.8333, 0.3585], ["N", 1.0, 0.3333, 0.3585], ["H", 0.3333, 1.0, 0.337], ["H", 0.1667, 0.1667, 0.337], ["H", 0.3333, 0.5, 0.337], ["H", 0.5, 0.8333, 0.337], ["H", 0.6667, 0.6667, 0.337], ["H", 0.6667, 0.1667, 0.337], ["H", 0.8333, 0.5, 0.337], ["H", 0.0, 0.8333, 0.337], ["H", 1.0, 0.3333, 0.337], ["Ga", 0.0082, 0.4978, 0.9978], ["Ga", 0.1647, 0.8292, 0.0017], ["Ga", 0.998, 0.9932, 0.0027], ["Ga", 0.156, 0.3234, 0.0004], ["Ga", 0.3362, 0.6665, 0.001], ["Ga", 0.3304, 0.1649, 0.0024], ["Ga", 0.4985, 0.4982, 0.0001], ["Ga", 0.6609, 0.8341, 0.999], ["Ga", 0.4993, 0.0014, 0.0027], ["Ga", 0.6668, 0.3336, 0.9966], ["Ga", 0.833, 0.6668, 0.9995], ["Ga", 0.8327, 0.1679, 0.0049], ["N", 0.1681, 0.6632, 0.0135], ["N", 0.3307, 0.9981, 0.0142], ["N", 0.1645, 0.1629, 0.0146], ["N", 0.3275, 0.4929, 0.0125], ["N", 0.4975, 0.8336, 0.0147], ["N", 0.5015, 0.3317, 0.013], ["N", 0.6653, 0.6686, 0.0126], ["N", 0.831, 0.9959, 0.0135], ["N", 0.6642, 0.1704, 0.0148], ["N", 0.8358, 0.4971, 0.0103], ["N", 0.9978, 0.8284, 0.0156], ["N", 0.0, 0.3339, 0.0154], ["Ga", 0.1665, 0.6655, 0.0546], ["Ga", 0.3327, 0.9994, 0.0553], ["Ga", 0.1665, 0.1666, 0.0554], ["Ga", 0.3325, 0.4987, 0.0543], ["Ga", 0.4999, 0.8331, 0.0553], ["Ga", 0.5015, 0.3335, 0.0544], ["Ga", 0.667, 0.6676, 0.0541], ["Ga", 0.8326, 0.9984, 0.055], ["Ga", 0.6658, 0.1682, 0.0553], ["Ga", 0.8338, 0.4989, 0.0532], ["Ga", 0.9996, 0.8322, 0.0556], ["Ga", 0.0011, 0.3347, 0.0556], ["N", 0.0, 0.5, 0.0681], ["N", 0.1667, 0.8333, 0.0681], ["N", 0.0, 0.0, 0.0681], ["N", 0.1667, 0.3333, 0.0681], ["N", 0.3333, 0.6667, 0.0681], ["N", 0.3333, 0.1667, 0.0681], ["N", 0.5, 0.5, 0.0681], ["N", 0.6667, 0.8333, 0.0681], ["N", 0.5, 0.0, 0.0681], ["N", 0.6667, 0.3333, 0.0681], ["N", 0.8333, 0.6667, 0.0681], ["N", 0.8333, 0.1667, 0.0681], ["Ga", 0.0, 0.5, 0.1094], ["Ga", 0.1667, 0.8333, 0.1094], ["Ga", 0.0, 0.0, 0.1094], ["Ga", 0.1667, 0.3333, 0.1094], ["Ga", 0.3333, 0.6667, 0.1094], ["Ga", 0.3333, 0.1667, 0.1094], ["Ga", 0.5, 0.5, 0.1094], ["Ga", 0.6667, 0.8333, 0.1094], ["Ga", 0.5, 0.0, 0.1094], ["Ga", 0.6667, 0.3333, 0.1094], ["Ga", 0.8333, 0.6667, 0.1094], ["Ga", 0.8333, 0.1667, 0.1094], ["N", 0.1667, 0.6667, 0.1228], ["N", 0.3333, 1.0, 0.1228], ["N", 0.1667, 0.1667, 0.1228], ["N", 0.3333, 0.5, 0.1228], ["N", 0.5, 0.8333, 0.1228], ["N", 0.5, 0.3333, 0.1228], ["N", 0.6667, 0.6667, 0.1228], ["N", 0.8333, 1.0, 0.1228], ["N", 0.6667, 0.1667, 0.1228], ["N", 0.8333, 0.5, 0.1228], ["N", 0.0, 0.8333, 0.1228], ["N", 1.0, 0.3333, 0.1228], ["Ga", 0.1667, 0.6667, 0.164], ["Ga", 0.3333, 1.0, 0.164], ["Ga", 0.1667, 0.1667, 0.164], ["Ga", 0.3333, 0.5, 0.164], ["Ga", 0.5, 0.8333, 0.164], ["Ga", 0.5, 0.3333, 0.164], ["Ga", 0.6667, 0.6667, 0.164], ["Ga", 0.8333, 1.0, 0.164], ["Ga", 0.6667, 0.1667, 0.164], ["Ga", 0.8333, 0.5, 0.164], ["Ga", 0.0, 0.8333, 0.164], ["Ga", 1.0, 0.3333, 0.164], ["N", 0.0, 0.5, 0.1775], ["N", 0.1667, 0.8333, 0.1775], ["N", 0.0, 0.0, 0.1775], ["N", 0.1667, 0.3333, 0.1775], ["N", 0.3333, 0.6667, 0.1775], ["N", 0.3333, 0.1667, 0.1775], ["N", 0.5, 0.5, 0.1775], ["N", 0.6667, 0.8333, 0.1775], ["N", 0.5, 0.0, 0.1775], ["N", 0.6667, 0.3333, 0.1775], ["N", 0.8333, 0.6667, 0.1775], ["N", 0.8333, 0.1667, 0.1775], ["Ga", 0.0, 0.5, 0.2187], ["Ga", 0.1667, 0.8333, 0.2187], ["Ga", 0.0, 0.0, 0.2187], ["Ga", 0.1667, 0.3333, 0.2187], ["Ga", 0.3333, 0.6667, 0.2187], ["Ga", 0.3333, 0.1667, 0.2187], ["Ga", 0.5, 0.5, 0.2187], ["Ga", 0.6667, 0.8333, 0.2187], ["Ga", 0.5, 0.0, 0.2187], ["Ga", 0.6667, 0.3333, 0.2187], ["Ga", 0.8333, 0.6667, 0.2187], ["Ga", 0.8333, 0.1667, 0.2187], ["N", 0.1667, 0.6667, 0.2322], ["N", 0.3333, 1.0, 0.2322], ["N", 0.1667, 0.1667, 0.2322], ["N", 0.3333, 0.5, 0.2322], ["N", 0.5, 0.8333, 0.2322], ["N", 0.5, 0.3333, 0.2322], ["N", 0.6667, 0.6667, 0.2322], ["N", 0.8333, 1.0, 0.2322], ["N", 0.6667, 0.1667, 0.2322], ["N", 0.8333, 0.5, 0.2322], ["N", 0.0, 0.8333, 0.2322], ["N", 1.0, 0.3333, 0.2322], ["H", 0.3333, 1.0, 0.2537], ["H", 0.1667, 0.1667, 0.2537], ["H", 0.3333, 0.5, 0.2537], ["H", 0.5, 0.8333, 0.2537], ["H", 0.6667, 0.6667, 0.2537], ["H", 0.6667, 0.1667, 0.2537], ["H", 0.8333, 0.5, 0.2537], ["H", 0.0, 0.8333, 0.2537], ["H", 1.0, 0.3333, 0.2537], ["Al", 0.0473, 0.9616, 0.8283], ["O", 0.4484, 0.1023, 0.8289], ["O", 0.1433, 0.8146, 0.9637], ["O", 0.2899, 0.4685, 0.6722], ["Si", 0.2762, 0.8031, 0.7536], ["Al", 0.5072, 0.6169, 0.752], ["O", 0.5066, 0.1741, 0.9128], ["O", 0.5001, 0.701, 0.7812], ["Al", 0.094, 0.8395, 0.8865], ["O", 0.8626, 0.7, 0.9618], ["Al", 0.0078, 0.8551, 0.6968], ["O", 0.819, 0.1796, 0.9672], ["Al", 0.9599, 0.2798, 0.9426], ["O", 0.4262, 0.4354, 0.7586], ["O", 0.1872, 0.8464, 0.628], ["O", 0.3113, 0.6928, 0.9157], ["O", 0.8364, 0.5192, 0.8398], ["O", 0.1706, 0.8692, 0.754], ["O", 0.29, 0.2181, 0.6738], ["O", 0.0279, 0.8478, 0.9182], ["Al", 0.8041, 0.8042, 0.6465], ["Si", 0.4866, 0.5178, 0.9308], ["Al", 0.2583, 0.4014, 0.7453], ["Al", 0.6859, 0.0208, 0.8927], ["O", 0.4657, 0.7334, 0.6742], ["O", 0.901, 0.7037, 0.717], ["O", 0.6962, 0.4441, 0.6245], ["O", 0.2057, 0.3942, 0.8135], ["O", 0.315, 0.4494, 0.927], ["O", 0.5272, 0.3661, 0.8406], ["O", 0.6333, 0.32, 0.9556], ["O", 0.5159, 0.0418, 0.964], ["O", 0.1793, 0.6604, 0.7717], ["O", 0.9945, 0.4185, 0.8477], ["O", 0.44, 0.4424, 0.63], ["Al", 0.8649, 0.033, 0.6901], ["O", 0.6989, 0.2593, 0.8231], ["O", 0.5517, 0.9222, 0.9191], ["Al", 0.1809, 0.4644, 0.8442], ["O", 0.5778, 0.0626, 0.8711], ["Si", 0.5456, 0.2617, 0.817], ["O", 0.3, 0.7721, 0.7217], ["O", 0.6612, 0.8251, 0.6311], ["O", 0.9026, 0.0376, 0.726], ["O", 0.0477, 0.5532, 0.6291], ["O", 0.1795, 0.2698, 0.7199], ["Al", 0.591, 0.0777, 0.8346], ["O", 0.7062, 0.9981, 0.6787], ["O", 0.9883, 0.5285, 0.7311], ["O", 0.0865, 0.8667, 0.8059], ["O", 0.0752, 0.3879, 0.9142], ["Al", 0.8162, 0.8397, 0.8601], ["O", 0.0072, 0.889, 0.8626], ["O", 0.0079, 0.1867, 0.6752], ["O", 0.3241, 0.1539, 0.8727], ["O", 0.5461, 0.6805, 0.9232], ["O", 0.7294, 0.953, 0.7727], ["Al", 0.8759, 0.4078, 0.8185], ["O", 0.6658, 0.6249, 0.6587], ["O", 0.9807, 0.9384, 0.7627], ["O", 0.142, 0.5706, 0.6815], ["O", 0.5732, 0.3627, 0.6722], ["Al", 0.5451, 0.8704, 0.7836], ["O", 0.2373, 0.3612, 0.8666], ["O", 0.1174, 0.411, 0.7578], ["O", 0.319, 0.1581, 0.9617], ["Si", 0.7049, 0.4934, 0.6575], ["O", 0.0747, 0.7656, 0.6784], ["Al", 0.4696, 0.1577, 0.9488], ["Al", 0.2089, 0.5369, 0.9372], ["Al", 0.3181, 0.6539, 0.6996], ["O", 0.7002, 0.7149, 0.7435], ["Al", 0.316, 0.1113, 0.7008], ["O", 0.1192, 0.3349, 0.6293], ["O", 0.0535, 0.4674, 0.9609], ["O", 0.8961, 0.7269, 0.6288], ["Al", 0.3039, 0.2595, 0.8502], ["Si", 0.7944, 0.6265, 0.7427], ["O", 0.8857, 0.8873, 0.6789], ["Al", 0.0868, 0.1043, 0.7385], ["Si", 0.1147, 0.2395, 0.8009], ["O", 0.6307, 0.9687, 0.8166], ["O", 0.1315, 0.0131, 0.7124], ["O", 0.5142, 0.4955, 0.9627], ["O", 0.8592, 0.5351, 0.6704], ["Si", 0.0382, 0.832, 0.7738], ["O", 0.2752, 0.6325, 0.8561], ["O", 0.8232, 0.168, 0.6273], ["Si", 0.4784, 0.7692, 0.9359], ["Al", 0.42, 0.0754, 0.8807], ["Al", 0.4295, 0.2954, 0.6499], ["O", 0.9587, 0.0053, 0.6287], ["O", 0.5461, 0.4452, 0.9102], ["Al", 0.578, 0.8965, 0.6553], ["Al", 0.1541, 0.1393, 0.9481], ["Al", 0.1907, 0.2923, 0.6837], ["O", 0.8942, 0.6805, 0.7709], ["O", 0.9354, 0.4461, 0.7856], ["Al", 0.6715, 0.0447, 0.9477], ["O", 0.6234, 0.8715, 0.9623], ["Al", 0.6873, 0.5021, 0.8585], ["Al", 0.9992, 0.5948, 0.6972], ["O", 0.0967, 0.2509, 0.9636], ["O", 0.3836, 0.1503, 0.627], ["Al", 0.9696, 0.1676, 0.6388], ["O", 0.3703, 0.573, 0.7266], ["O", 0.4068, 0.1996, 0.73], ["O", 0.7139, 0.6635, 0.8645], ["O", 0.1392, 0.1618, 0.9135], ["Al", 0.5097, 0.3354, 0.7514], ["O", 0.7917, 0.147, 0.9188], ["O", 0.7639, 0.9466, 0.8752], ["O", 0.2806, 0.8964, 0.8836], ["O", 0.1636, 0.1502, 0.8251], ["O", 0.3327, 0.6205, 0.6286], ["Al", 0.1701, 0.5082, 0.6474], ["Al", 0.9283, 0.5061, 0.8699], ["O", 0.5326, 0.2924, 0.7859], ["Al", 0.805, 0.0101, 0.8064], ["O", 0.4203, 0.904, 0.7705], ["Al", 0.452, 0.5866, 0.6523], ["Al", 0.8126, 0.8991, 0.7495], ["O", 0.949, 0.1763, 0.8061], ["Al", 0.0301, 0.6972, 0.644], ["O", 0.6792, 0.4682, 0.7415], ["O", 0.7619, 0.4321, 0.889], ["O", 0.4855, 0.9574, 0.632], ["Si", 0.0118, 0.8236, 0.9509], ["Al", 0.1896, 0.3261, 0.9022], ["Si", 0.0513, 0.5098, 0.7605], ["Al", 0.3448, 0.9846, 0.6441], ["O", 0.0642, 0.6608, 0.8839], ["O", 0.8663, 0.9141, 0.8246], ["O", 0.3577, 0.6692, 0.9618], ["O", 0.0281, 0.9762, 0.9637], ["O", 0.1585, 0.208, 0.7706], ["Al", 0.2524, 0.72, 0.8828], ["O", 0.3566, 0.0133, 0.679], ["Al", 0.6383, 0.3595, 0.9169]]}, "structure_after_r2scan": {"lattice_angstrom": [[9.567, 5.524, 0.0], [-9.567, 5.524, 0.0], [0.0, 0.0, 47.501]], "sites_fractional": [["Ga", 0.0079, 0.5049, 0.5905], ["Ga", 0.1719, 0.836, 0.5889], ["Ga", 0.9972, 0.9989, 0.5907], ["Ga", 0.1675, 0.337, 0.5906], ["Ga", 0.3363, 0.6638, 0.5907], ["Ga", 0.3403, 0.1648, 0.5893], ["Ga", 0.4965, 0.4915, 0.5919], ["Ga", 0.6693, 0.8354, 0.5909], ["Ga", 0.505, 0.9981, 0.592], ["Ga", 0.674, 0.3457, 0.5916], ["Ga", 0.8385, 0.6662, 0.5912], ["Ga", 0.8309, 0.1695, 0.5894], ["N", 0.1742, 0.67, 0.5765], ["N", 0.34, 0.999, 0.5765], ["N", 0.1702, 0.1677, 0.5788], ["N", 0.3353, 0.4976, 0.5765], ["N", 0.5025, 0.8321, 0.5776], ["N", 0.5032, 0.3337, 0.5766], ["N", 0.6671, 0.6637, 0.5794], ["N", 0.8314, 0.0001, 0.576], ["N", 0.6633, 0.1712, 0.5783], ["N", 0.8436, 0.5055, 0.5765], ["N", 0.0038, 0.8366, 0.5766], ["N", 0.0016, 0.3367, 0.5763], ["Ga", 0.1676, 0.6666, 0.5359], ["Ga", 0.3346, 0.9997, 0.5358], ["Ga", 0.1668, 0.1669, 0.5367], ["Ga", 0.3335, 0.4995, 0.536], ["Ga", 0.5002, 0.8332, 0.5364], ["Ga", 0.5008, 0.334, 0.536], ["Ga", 0.6666, 0.666, 0.5371], ["Ga", 0.8329, 0.9998, 0.5358], ["Ga", 0.6655, 0.1674, 0.5367], ["Ga", 0.8351, 0.5008, 0.536], ["Ga", 0.0003, 0.834, 0.536], ["Ga", 0.0002, 0.3342, 0.5359], ["N", 0.0, 0.5, 0.5225], ["N", 0.1667, 0.8333, 0.5225], ["N", 0.0, 0.0, 0.5225], ["N", 0.1667, 0.3333, 0.5225], ["N", 0.3333, 0.6667, 0.5225], ["N", 0.3333, 0.1667, 0.5225], ["N", 0.5, 0.5, 0.5225], ["N", 0.6667, 0.8333, 0.5225], ["N", 0.5, 0.0, 0.5225], ["N", 0.6667, 0.3333, 0.5225], ["N", 0.8333, 0.6667, 0.5225], ["N", 0.8333, 0.1667, 0.5225], ["Ga", 0.0, 0.5, 0.4813], ["Ga", 0.1667, 0.8333, 0.4813], ["Ga", 0.0, 0.0, 0.4813], ["Ga", 0.1667, 0.3333, 0.4813], ["Ga", 0.3333, 0.6667, 0.4813], ["Ga", 0.3333, 0.1667, 0.4813], ["Ga", 0.5, 0.5, 0.4813], ["Ga", 0.6667, 0.8333, 0.4813], ["Ga", 0.5, 0.0, 0.4813], ["Ga", 0.6667, 0.3333, 0.4813], ["Ga", 0.8333, 0.6667, 0.4813], ["Ga", 0.8333, 0.1667, 0.4813], ["N", 0.1667, 0.6667, 0.4678], ["N", 0.3333, 1.0, 0.4678], ["N", 0.1667, 0.1667, 0.4678], ["N", 0.3333, 0.5, 0.4678], ["N", 0.5, 0.8333, 0.4678], ["N", 0.5, 0.3333, 0.4678], ["N", 0.6667, 0.6667, 0.4678], ["N", 0.8333, 1.0, 0.4678], ["N", 0.6667, 0.1667, 0.4678], ["N", 0.8333, 0.5, 0.4678], ["N", 0.0, 0.8333, 0.4678], ["N", 1.0, 0.3333, 0.4678], ["Ga", 0.1667, 0.6667, 0.4266], ["Ga", 0.3333, 1.0, 0.4266], ["Ga", 0.1667, 0.1667, 0.4266], ["Ga", 0.3333, 0.5, 0.4266], ["Ga", 0.5, 0.8333, 0.4266], ["Ga", 0.5, 0.3333, 0.4266], ["Ga", 0.6667, 0.6667, 0.4266], ["Ga", 0.8333, 1.0, 0.4266], ["Ga", 0.6667, 0.1667, 0.4266], ["Ga", 0.8333, 0.5, 0.4266], ["Ga", 0.0, 0.8333, 0.4266], ["Ga", 1.0, 0.3333, 0.4266], ["N", 0.0, 0.5, 0.4132], ["N", 0.1667, 0.8333, 0.4132], ["N", 0.0, 0.0, 0.4132], ["N", 0.1667, 0.3333, 0.4132], ["N", 0.3333, 0.6667, 0.4132], ["N", 0.3333, 0.1667, 0.4132], ["N", 0.5, 0.5, 0.4132], ["N", 0.6667, 0.8333, 0.4132], ["N", 0.5, 0.0, 0.4132], ["N", 0.6667, 0.3333, 0.4132], ["N", 0.8333, 0.6667, 0.4132], ["N", 0.8333, 0.1667, 0.4132], ["Ga", 0.0, 0.5, 0.372], ["Ga", 0.1667, 0.8333, 0.372], ["Ga", 0.0, 0.0, 0.372], ["Ga", 0.1667, 0.3333, 0.372], ["Ga", 0.3333, 0.6667, 0.372], ["Ga", 0.3333, 0.1667, 0.372], ["Ga", 0.5, 0.5, 0.372], ["Ga", 0.6667, 0.8333, 0.372], ["Ga", 0.5, 0.0, 0.372], ["Ga", 0.6667, 0.3333, 0.372], ["Ga", 0.8333, 0.6667, 0.372], ["Ga", 0.8333, 0.1667, 0.372], ["N", 0.1667, 0.6667, 0.3585], ["N", 0.3333, 1.0, 0.3585], ["N", 0.1667, 0.1667, 0.3585], ["N", 0.3333, 0.5, 0.3585], ["N", 0.5, 0.8333, 0.3585], ["N", 0.5, 0.3333, 0.3585], ["N", 0.6667, 0.6667, 0.3585], ["N", 0.8333, 1.0, 0.3585], ["N", 0.6667, 0.1667, 0.3585], ["N", 0.8333, 0.5, 0.3585], ["N", 0.0, 0.8333, 0.3585], ["N", 1.0, 0.3333, 0.3585], ["H", 0.3333, 1.0, 0.337], ["H", 0.1667, 0.1667, 0.337], ["H", 0.3333, 0.5, 0.337], ["H", 0.5, 0.8333, 0.337], ["H", 0.6667, 0.6667, 0.337], ["H", 0.6667, 0.1667, 0.337], ["H", 0.8333, 0.5, 0.337], ["H", 0.0, 0.8333, 0.337], ["H", 1.0, 0.3333, 0.337], ["Ga", 0.0062, 0.4982, 0.9973], ["Ga", 0.1629, 0.8297, 0.001], ["Ga", 0.9965, 0.9941, 0.0021], ["Ga", 0.1543, 0.3244, 0.9997], ["Ga", 0.3346, 0.6675, 0.0003], ["Ga", 0.3286, 0.1656, 0.0015], ["Ga", 0.4966, 0.499, 0.9994], ["Ga", 0.659, 0.8351, 0.9982], ["Ga", 0.4975, 0.0023, 0.0019], ["Ga", 0.6651, 0.3343, 0.9958], ["Ga", 0.8311, 0.6677, 0.9988], ["Ga", 0.8309, 0.1687, 0.0042], ["N", 0.1665, 0.6641, 0.0131], ["N", 0.3289, 0.9989, 0.0138], ["N", 0.163, 0.1638, 0.0142], ["N", 0.3261, 0.4939, 0.0122], ["N", 0.496, 0.8347, 0.0143], ["N", 0.4999, 0.3324, 0.0125], ["N", 0.6635, 0.6695, 0.0122], ["N", 0.8295, 0.9966, 0.0131], ["N", 0.6625, 0.1712, 0.0144], ["N", 0.8339, 0.498, 0.01], ["N", 0.9963, 0.8293, 0.0152], ["N", 0.9985, 0.3344, 0.015], ["Ga", 0.1664, 0.6656, 0.0543], ["Ga", 0.3326, 0.9995, 0.0549], ["Ga", 0.1664, 0.1668, 0.0551], ["Ga", 0.3323, 0.4987, 0.054], ["Ga", 0.4997, 0.8333, 0.055], ["Ga", 0.5013, 0.3335, 0.054], ["Ga", 0.667, 0.6677, 0.0538], ["Ga", 0.8324, 0.9984, 0.0547], ["Ga", 0.6656, 0.1683, 0.055], ["Ga", 0.8337, 0.499, 0.053], ["Ga", 0.9994, 0.8323, 0.0553], ["Ga", 0.001, 0.3348, 0.0552], ["N", 0.0, 0.5, 0.0681], ["N", 0.1667, 0.8333, 0.0681], ["N", 0.0, 0.0, 0.0681], ["N", 0.1667, 0.3333, 0.0681], ["N", 0.3333, 0.6667, 0.0681], ["N", 0.3333, 0.1667, 0.0681], ["N", 0.5, 0.5, 0.0681], ["N", 0.6667, 0.8333, 0.0681], ["N", 0.5, 0.0, 0.0681], ["N", 0.6667, 0.3333, 0.0681], ["N", 0.8333, 0.6667, 0.0681], ["N", 0.8333, 0.1667, 0.0681], ["Ga", 0.0, 0.5, 0.1094], ["Ga", 0.1667, 0.8333, 0.1094], ["Ga", 0.0, 0.0, 0.1094], ["Ga", 0.1667, 0.3333, 0.1094], ["Ga", 0.3333, 0.6667, 0.1094], ["Ga", 0.3333, 0.1667, 0.1094], ["Ga", 0.5, 0.5, 0.1094], ["Ga", 0.6667, 0.8333, 0.1094], ["Ga", 0.5, 0.0, 0.1094], ["Ga", 0.6667, 0.3333, 0.1094], ["Ga", 0.8333, 0.6667, 0.1094], ["Ga", 0.8333, 0.1667, 0.1094], ["N", 0.1667, 0.6667, 0.1228], ["N", 0.3333, 1.0, 0.1228], ["N", 0.1667, 0.1667, 0.1228], ["N", 0.3333, 0.5, 0.1228], ["N", 0.5, 0.8333, 0.1228], ["N", 0.5, 0.3333, 0.1228], ["N", 0.6667, 0.6667, 0.1228], ["N", 0.8333, 1.0, 0.1228], ["N", 0.6667, 0.1667, 0.1228], ["N", 0.8333, 0.5, 0.1228], ["N", 0.0, 0.8333, 0.1228], ["N", 1.0, 0.3333, 0.1228], ["Ga", 0.1667, 0.6667, 0.164], ["Ga", 0.3333, 1.0, 0.164], ["Ga", 0.1667, 0.1667, 0.164], ["Ga", 0.3333, 0.5, 0.164], ["Ga", 0.5, 0.8333, 0.164], ["Ga", 0.5, 0.3333, 0.164], ["Ga", 0.6667, 0.6667, 0.164], ["Ga", 0.8333, 1.0, 0.164], ["Ga", 0.6667, 0.1667, 0.164], ["Ga", 0.8333, 0.5, 0.164], ["Ga", 0.0, 0.8333, 0.164], ["Ga", 1.0, 0.3333, 0.164], ["N", 0.0, 0.5, 0.1775], ["N", 0.1667, 0.8333, 0.1775], ["N", 0.0, 0.0, 0.1775], ["N", 0.1667, 0.3333, 0.1775], ["N", 0.3333, 0.6667, 0.1775], ["N", 0.3333, 0.1667, 0.1775], ["N", 0.5, 0.5, 0.1775], ["N", 0.6667, 0.8333, 0.1775], ["N", 0.5, 0.0, 0.1775], ["N", 0.6667, 0.3333, 0.1775], ["N", 0.8333, 0.6667, 0.1775], ["N", 0.8333, 0.1667, 0.1775], ["Ga", 0.0, 0.5, 0.2187], ["Ga", 0.1667, 0.8333, 0.2187], ["Ga", 0.0, 0.0, 0.2187], ["Ga", 0.1667, 0.3333, 0.2187], ["Ga", 0.3333, 0.6667, 0.2187], ["Ga", 0.3333, 0.1667, 0.2187], ["Ga", 0.5, 0.5, 0.2187], ["Ga", 0.6667, 0.8333, 0.2187], ["Ga", 0.5, 0.0, 0.2187], ["Ga", 0.6667, 0.3333, 0.2187], ["Ga", 0.8333, 0.6667, 0.2187], ["Ga", 0.8333, 0.1667, 0.2187], ["N", 0.1667, 0.6667, 0.2322], ["N", 0.3333, 1.0, 0.2322], ["N", 0.1667, 0.1667, 0.2322], ["N", 0.3333, 0.5, 0.2322], ["N", 0.5, 0.8333, 0.2322], ["N", 0.5, 0.3333, 0.2322], ["N", 0.6667, 0.6667, 0.2322], ["N", 0.8333, 1.0, 0.2322], ["N", 0.6667, 0.1667, 0.2322], ["N", 0.8333, 0.5, 0.2322], ["N", 0.0, 0.8333, 0.2322], ["N", 1.0, 0.3333, 0.2322], ["H", 0.3333, 1.0, 0.2537], ["H", 0.1667, 0.1667, 0.2537], ["H", 0.3333, 0.5, 0.2537], ["H", 0.5, 0.8333, 0.2537], ["H", 0.6667, 0.6667, 0.2537], ["H", 0.6667, 0.1667, 0.2537], ["H", 0.8333, 0.5, 0.2537], ["H", 0.0, 0.8333, 0.2537], ["H", 1.0, 0.3333, 0.2537], ["Al", 0.0465, 0.9639, 0.8279], ["O", 0.4466, 0.1028, 0.8283], ["O", 0.141, 0.8167, 0.963], ["O", 0.2897, 0.4677, 0.6721], ["Si", 0.2759, 0.8029, 0.7535], ["Al", 0.5079, 0.6173, 0.7519], ["O", 0.5037, 0.1766, 0.912], ["O", 0.5002, 0.7016, 0.781], ["Al", 0.0915, 0.8416, 0.8858], ["O", 0.8603, 0.7008, 0.9611], ["Al", 0.0083, 0.8558, 0.697], ["O", 0.8166, 0.1798, 0.9665], ["Al", 0.957, 0.281, 0.9419], ["O", 0.4265, 0.436, 0.7584], ["O", 0.1881, 0.8477, 0.6281], ["O", 0.3081, 0.6945, 0.915], ["O", 0.8336, 0.5208, 0.8391], ["O", 0.1706, 0.8694, 0.7538], ["O", 0.2909, 0.2183, 0.6738], ["O", 0.0253, 0.8495, 0.9176], ["Al", 0.8049, 0.8049, 0.6467], ["Si", 0.4823, 0.519, 0.9301], ["Al", 0.2586, 0.4018, 0.7453], ["Al", 0.6834, 0.0223, 0.8919], ["O", 0.4647, 0.7334, 0.6739], ["O", 0.9013, 0.7042, 0.717], ["O", 0.6977, 0.4453, 0.6242], ["O", 0.2043, 0.3966, 0.8131], ["O", 0.3108, 0.4508, 0.9262], ["O", 0.5243, 0.3672, 0.8399], ["O", 0.6305, 0.3211, 0.9548], ["O", 0.5136, 0.0435, 0.9632], ["O", 0.1788, 0.6603, 0.7716], ["O", 0.9918, 0.4198, 0.8475], ["O", 0.4399, 0.442, 0.63], ["Al", 0.8654, 0.0336, 0.6903], ["O", 0.6972, 0.2603, 0.8227], ["O", 0.5491, 0.9235, 0.9184], ["Al", 0.1781, 0.4659, 0.8437], ["O", 0.575, 0.0647, 0.8707], ["Si", 0.5439, 0.2625, 0.8166], ["O", 0.2996, 0.7717, 0.7216], ["O", 0.662, 0.8257, 0.6309], ["O", 0.9035, 0.0383, 0.7261], ["O", 0.0499, 0.5556, 0.6288], ["O", 0.1802, 0.2703, 0.7199], ["Al", 0.5894, 0.0788, 0.8342], ["O", 0.7077, 0.999, 0.6784], ["O", 0.9884, 0.5283, 0.7309], ["O", 0.0868, 0.8687, 0.8058], ["O", 0.0717, 0.3893, 0.9136], ["Al", 0.8142, 0.8419, 0.8595], ["O", 0.0048, 0.8911, 0.8621], ["O", 0.0087, 0.186, 0.6751], ["O", 0.3215, 0.1561, 0.8722], ["O", 0.5422, 0.6814, 0.9224], ["O", 0.7289, 0.9541, 0.7724], ["Al", 0.8739, 0.4088, 0.8182], ["O", 0.6669, 0.6249, 0.6584], ["O", 0.9814, 0.9391, 0.7625], ["O", 0.1432, 0.5728, 0.6812], ["O", 0.5749, 0.363, 0.6719], ["Al", 0.5448, 0.8709, 0.7835], ["O", 0.2342, 0.3627, 0.8662], ["O", 0.1172, 0.4107, 0.7577], ["O", 0.3154, 0.1584, 0.9609], ["Si", 0.7067, 0.4938, 0.6574], ["O", 0.075, 0.7666, 0.6785], ["Al", 0.4668, 0.1589, 0.9479], ["Al", 0.2054, 0.5389, 0.9365], ["Al", 0.3184, 0.6537, 0.6997], ["O", 0.7009, 0.7163, 0.7432], ["Al", 0.3166, 0.1113, 0.7009], ["O", 0.1194, 0.3358, 0.629], ["O", 0.0499, 0.469, 0.9602], ["O", 0.8976, 0.7286, 0.6286], ["Al", 0.3019, 0.2622, 0.8499], ["Si", 0.7946, 0.6277, 0.7427], ["O", 0.8873, 0.8886, 0.6788], ["Al", 0.0878, 0.1049, 0.7386], ["Si", 0.1141, 0.2415, 0.8006], ["O", 0.6297, 0.9697, 0.8164], ["O", 0.1323, 0.014, 0.7123], ["O", 0.5104, 0.4969, 0.962], ["O", 0.861, 0.5356, 0.6701], ["Si", 0.0389, 0.833, 0.7738], ["O", 0.2718, 0.6338, 0.8556], ["O", 0.8247, 0.169, 0.627], ["Si", 0.475, 0.7705, 0.9352], ["Al", 0.4166, 0.077, 0.8799], ["Al", 0.4305, 0.2958, 0.65], ["O", 0.9587, 0.0062, 0.6283], ["O", 0.5412, 0.4459, 0.9095], ["Al", 0.5784, 0.8965, 0.6553], ["Al", 0.1504, 0.1402, 0.9473], ["Al", 0.1911, 0.2921, 0.6838], ["O", 0.8948, 0.6813, 0.7708], ["O", 0.9342, 0.4462, 0.7853], ["Al", 0.669, 0.0457, 0.9469], ["O", 0.6211, 0.8726, 0.9615], ["Al", 0.6846, 0.5048, 0.8576], ["Al", 0.9999, 0.5957, 0.6973], ["O", 0.0938, 0.2522, 0.9629], ["O", 0.3846, 0.151, 0.627], ["Al", 0.9705, 0.1687, 0.6388], ["O", 0.3712, 0.5727, 0.7264], ["O", 0.4081, 0.2009, 0.7297], ["O", 0.7113, 0.6659, 0.8636], ["O", 0.1334, 0.1623, 0.9128], ["Al", 0.5103, 0.3367, 0.7511], ["O", 0.7895, 0.1483, 0.9181], ["O", 0.7618, 0.949, 0.8744], ["O", 0.2776, 0.8982, 0.8829], ["O", 0.1627, 0.1524, 0.8248], ["O", 0.3331, 0.6193, 0.6284], ["Al", 0.1706, 0.5088, 0.6474], ["Al", 0.9249, 0.5081, 0.8693], ["O", 0.532, 0.2932, 0.7855], ["Al", 0.8041, 0.0124, 0.806], ["O", 0.4202, 0.9041, 0.7703], ["Al", 0.452, 0.5861, 0.6525], ["Al", 0.8131, 0.9001, 0.7496], ["O", 0.9481, 0.1784, 0.8054], ["Al", 0.031, 0.6982, 0.6441], ["O", 0.6796, 0.4695, 0.7412], ["O", 0.7581, 0.4343, 0.8882], ["O", 0.4856, 0.9569, 0.6319], ["Si", 0.0092, 0.8252, 0.9503], ["Al", 0.1854, 0.3268, 0.9016], ["Si", 0.0509, 0.5095, 0.7605], ["Al", 0.346, 0.9855, 0.6442], ["O", 0.0607, 0.6629, 0.8833], ["O", 0.8656, 0.9162, 0.8241], ["O", 0.3545, 0.6708, 0.9611], ["O", 0.0251, 0.9774, 0.9631], ["O", 0.1592, 0.2093, 0.7705], ["Al", 0.2489, 0.7219, 0.8821], ["O", 0.3585, 0.0148, 0.679], ["Al", 0.6349, 0.3618, 0.9161]]}, "definitions": "The barrier for holes is the channel's valence edge less the insulator's, and that for electrons is the insulator's conduction edge less the channel's. By our own rule, the glass's valence edge passes over one filled level for every 20 anions, which in oxides usually puts it 0.2 to 0.7 eV under the highest, and with nitrogen can put it further. Its conduction edge passes over up to as many empty levels that are spread over fewer than ten atoms.", "notes_on_the_results": {"known_limit": "Against 12 measured cases on GaN and SiC, ten of this method's conduction edges were within about 0.8 eV, as often high as low. MgO's was about 3 eV too low, and that of an oxide of Al and Ti 1.5 eV too high. So a change in the barrier for electrons between insulators was no better than predicting none. "}, "run_times": ["r²SCAN and HSE06 on the channel's crystal (4 atoms): 11 s on 16 vCPUs (Intel Xeon).", "melt, quench and vibrations of the glass with PET-MAD, 6 runs (117 atoms): 1,820 to 1,961 s each on 4 vCPUs (AMD EPYC).", "r²SCAN relaxation of the glass in the DFT code, 6 runs (117 atoms): 81 to 266 s each on 16 vCPUs (AMD EPYC).", "levels of the glass in the DFT code, once with HSE06 and twice with dielectric-dependent PBE0, 6 runs (117 atoms): 115 to 319 s each on 16 vCPUs (AMD EPYC).", "melt and quench of the insulator on the channel with PET-MAD, 10 runs (307 atoms): 1,272 to 2,550 s each on 16 vCPUs (AMD EPYC).", "r²SCAN relaxation of the stack in the DFT code, 10 runs (397 atoms): 247 to 591 s each on 16 vCPUs (AMD EPYC, Intel Xeon)."]}